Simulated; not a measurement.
{"formula": "La2ScAlO6", "space_group": "P2_1/c", "property": "point defect", "of": {"defect": "Zr on La's site"}, "method": {"name": "r²SCAN supercell at one k-point, searched from several starting structures in PBEsol, corrected for its size, and set against HSE06's band edges", "program": "VASP 6.6.1, with our DFT code for the band edges and the permittivity, and pydefect 0.10.1 for the correction"}, "notes": ["Charges from +1 to −3 were calculated, in a supercell of 80 atoms whose images lie 11.1 Å apart. There, at one mean-value k-point, away from Γ, VASP relaxed 20 defect structures with PBEsol, and then, with r²SCAN, the best at each charge that the defect held. A relaxation stops, often at its first step in the second functional, once it is predicted to gain under 4 meV more in the first or 8 meV in the second, and that gain is counted. One that runs out of steps may have up to 50 meV left. The size correction (after Kumagai and Oba) uses a static permittivity of 26 to 30 by axis.", "The remaining notes are on the crystal's structure and ground state.", "The gap in r²SCAN is typically 20 to 30% too narrow, by our tests."], "structure": {"cell": {"a": 5.555, "b": 5.548, "c": 9.593, "beta": 125.12}, "sites": [["La", "4e", 0.257, 0.0227, 0.7509], ["Sc", "2a", 0, 0, 0], ["Al", "2d", 0.5, 0, 0.5], ["O", "4e", 0.1869, 0.0118, 0.2605], ["O", "4e", 0.2743, 0.7136, 0.0391], ["O", "4e", 0.3273, 0.2322, 0.0394]], "relaxed_in": "r²SCAN", "starting_structure": "a calculated one from the Alexandria database"}, "values": {"host_band_gap_eV": 5.91, "stable_charges": [1, 0, -1, -2, -3], "transition_levels": [{"charges": "+1/0", "above_valence_band_eV": 4.98, "below_conduction_band_eV": 0.93}, {"charges": "0/-1", "above_valence_band_eV": 5.11, "below_conduction_band_eV": 0.8}, {"charges": "-1/-2", "above_valence_band_eV": 5.64, "below_conduction_band_eV": 0.27}, {"charges": "-2/-3", "above_valence_band_eV": 5.79, "below_conduction_band_eV": 0.12}], "formation_energy_with_fermi_level_at_valence_band_top_eV": {"+1": -2.46, "0": 2.51, "-1": 7.62, "-2": 13.26, "-3": 19.05}, "formation_energy_with_fermi_level_in_mid_gap_eV": 0.49, "growth_for_these_energies": {"favours_the_defect": "most", "chemical_potentials_from_elements_at_0_K_eV": {"Zr": -0.71, "La": -1.51}, "in_equilibrium_with": ["the phases into which the crystal would decompose, in its place", "solid LaAlO₃ from the Materials Project", "solid LaScO₃ from the Materials Project", "solid ZrAl₂ from the Materials Project", "solid Sc₂O₃ from the Materials Project", "solid La₂Zr₂O₇ from the Materials Project"]}, "unpaired_electrons": {"+1": 0, "0": 1, "-1": 2, "-2": 1, "-3": 0}, "capture_of_a_carrier": {"charge_before": 0, "captures": "hole", "zero_phonon_line_eV": 4.98, "relaxation_energy_eV": 1.03, "mean_phonon_energy_meV": 59, "huang_rhys_factor": 17.4, "classical_barrier_to_nonradiative_capture_eV": 3.8, "emission_peak_if_radiative_eV": 3.95, "emission_width_at_300_K_eV": 0.64}}, "ground_state": {"method": "r²SCAN", "program": "our DFT code", "energy_above_hull_meV_per_atom": 17, "magnetic_order": "none"}, "notes_on_the_results": {"notes": ["Aligned by the mean electrostatic potential, HSE06's valence-band top lies 0.74 eV below r²SCAN's, and its conduction-band bottom 0.29 eV above r²SCAN's, whose gap is 4.88 eV with the supercell's settings. Unless it is said below, a deep level stays put while those edges move, so its depth changes by that edge's shift.", "At a charge of +1, it has 8 O at 2.14 to 2.96 Å, where La had 8 O at 2.41 to 2.85 Å, and lies 0.3 Å off the site. At a charge of 0, with one unpaired electron and 81% of the atoms' spin on one Zr, it has 7 O at 2.27 to 2.75 Å, where La had 8 O at 2.41 to 2.85 Å (of which 1 O is now 3.10 Å away), and lies 0.3 Å off the site. At a charge of −1, with two unpaired electrons and 67% of the atoms' spin on one Zr, it has 6 O at 2.28 to 2.35 Å, where La had 8 O at 2.41 to 2.85 Å (of which 3 O are now 3.20 to 3.37 Å away), and lies 0.8 Å off the site. At a charge of −2, with one unpaired electron and 66% of the atoms' spin on one Zr, it has 6 O at 2.30 to 2.38 Å and 1 Sc at 2.75 Å, where La had 8 O at 2.41 to 2.85 Å (of which 3 O are now 3.24 to 3.47 Å away), and lies 0.9 Å off the site. At a charge of −3, it has 6 O at 2.26 to 2.51 Å, where La had 8 O at 2.41 to 2.85 Å (of which 3 O are now 3.39 to 3.66 Å away), and lies 0.9 Å off the site.", "These energies put the crystal 17 meV per atom above its competing phases of other formulas, which is within the functional's error, so it is taken as level with them, which narrows the chemical potentials' range or fixes them.", "At a charge of 0 the defect can capture a hole from the valence-band top, which frees 4.98 eV. The atoms then move, by 2.1 amu^½ Å in mass-weighted distance, and give 1.03 eV to phonons, so the emission peaks at 3.95 eV. Of that relaxation, 0.37 eV is the correction for the cell's size, mostly for the ions' polarisation beyond it. The motion and its forces are only those within the cell. By the forces that set off that motion, the phonons' mean energy is 59 meV, and so the Huang–Rhys factor is 17. That makes the band 0.58 eV wide at half its height in the cold, and 0.64 eV at 300 K. The two states' parabolas cross 3.8 eV up, which is the classical barrier to capture without light. Any error in HSE06's gap passes into these energies. Stiff modes rule the phonons' mean energy, so the Huang–Rhys factor is a lower bound. This isn't the light of a transition within Zr's own d or f shells, which wasn't calculated. The hole is taken from its band's edge, though by this method it first traps itself in this crystal, by at least 0.32 eV, which would lower the zero-phonon line by as much. In our tests in GaN, this method's emission peaks were 0.15 to 0.9 eV too low.", "Where Zr has a partly filled d or f shell, its levels are less sure, since r²SCAN misplaces such a shell. Much of the conduction-band bottom lies on La, whose 4f levels r²SCAN misplaces, so the defect's levels are less sure than usual. That near the conduction-band bottom, and at so high a charge, (−1/−2) and (−2/−3) may not lie in the gap at all, given the error of the correction for the cell's size.", "O₂ is taken as no richer than at 1000 K and 1 bar, and all else is at 0 K. With the Fermi level less than 2.46 eV above the valence-band top its energy is below zero, so it would form until it had pushed the Fermi level back.", "The level (−1/−2) lies inside r²SCAN's own conduction band, and would leave the gap if it moved with that edge to HSE06's. The level (−2/−3) lies inside r²SCAN's own conduction band, and would leave the gap if it moved with that edge to HSE06's. By this method, the last electron at a charge of −2 and −3 is bound hardly more deeply, if at all, than one that traps itself in the perfect crystal, which gains 0.56 eV with its self-interaction avoided. So it may belong or pass to the host, and those charges may not be stable. The charges 0 and −2 are stable by 0.08 eV at most, which is within this method's error, so they may not all be stable. Each charge's spin was chosen at a k-point that splits degenerate levels, and in PBEsol unless another came close there, so a higher one may be the true one. Only the nearest neighbours are listed, so longer bonds may be left out. HSE06 often makes so wide a gap too narrow, by a few tenths of an eV or, in the widest, by over 2 eV, so levels may lie further from one edge or both than is given, and one just inside the true gap may be missed. The edges' error also passes into the formation energies of charged states, and of those with a shallow or localised carrier."], "on_the_method": {"known_error": "Twenty donors' levels were 0.15 eV from measured ones on average, but the seven deeper than 0.1 eV were 0.4 off and the worst 1.4; formation energies were 0.5 eV off for Schottky and Frenkel pairs, nearly all in halides, and a like calculation of neutral oxygen vacancies was 0.8 eV off."}}, "run_times": {"this_property": ["Our DFT code, r²SCAN single point (20 atoms, 36 k-points): 9 s on 4 vCPUs (Intel Xeon).", "Our DFT code, HSE06 single point with band energies (20 atoms, 24 k-points, bands at 4 k-points): 1.7 min on 16 vCPUs (AMD EPYC).", "Our DFT code, r²SCAN single point with band energies (20 atoms, 72 k-points, bands at 4 k-points): 17 s on 4 vCPUs (Intel Xeon).", "Our DFT code, r²SCAN DFPT Γ-point phonons, permittivity and Born charges with their ground state (20 atoms, 36 k-points, further k-points of its own for the field's response): 44 s on 16 vCPUs (AMD EPYC).", "pydefect, finite-size charge corrections, 23 runs: 2 to 4 s each on 4 vCPUs (AMD EPYC), summing to 54 s.", "Its runs, timed or not, include those on the perfect crystal, and any on an element, but not those behind its hull of competing phases."]}}